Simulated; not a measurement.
{"formula": "Sr2NdSbO6", "space_group": "P2_1/c", "property": "electronic permittivity and Born charges", "method": {"name": "HSE06 perturbation theory, with the ions held, on the structure from r²SCAN", "program": "our DFT code", "known_error": "In our tests of HSE06 on 19 crystals without moments, the electronic permittivity was typically 2% from the measured one, and at worst 35% too low, but no tested crystal had 4f in the core."}, "notes": ["The indices and the reflectance, at normal incidence, hold well below the gap and above the vibrations, and the polarisability is by Clausius and Mossotti's relation. A single permittivity is a mean over directions, and the single index and the reflectance follow from the mean electronic permittivity. The principal indices are listed lowest first, and the birefringence is their spread.", "Tensors have x along a and y in the plane of a and b, and a Born tensor is that of the atom at its site's listed position, with a row for each direction of the field. An element's sites are numbered in the structure's order.", "The structure's stability wasn't tested in HSE06.", "The values leave out spin–orbit coupling.", "The remaining notes are on the crystal's structure and ground state.", "Nd is calculated as trivalent, with its 4f electrons held in the core, so their moment and levels are left out. Its PAW file is pslibrary's, regenerated with an added f projector that was set by agreement with VASP.", "The gap in r²SCAN is usually too narrow, but the 4f levels that are left out, above all Pr's and Tb's, can really lie inside a wide gap, and make the real one narrower still.", "The ground state's values with spin–orbit coupling are our DFT code's without it, plus the changes that VASP finds in r²SCAN, since our DFT code can't add it with our PAW files that hold 4f electrons in the core."], "caution": "Some of these results are doubtful; see the notes after them.", "values": {"electronic_permittivity": 3.62, "refractive_index": 1.9, "principal_refractive_indices": [1.896, 1.906, 1.907], "birefringence": 0.01, "reflectance_below_the_gap": 0.097, "electronic_polarisability_Å3_per_formula_unit": 16.5, "electronic_permittivity_tensor": [[3.63, 0, 0.01], [0, 3.63, 0], [0.01, 0, 3.6]], "born_charges_e": [{"site": "Sr", "mean": 2.46, "tensor": [[2.51, -0.11, -0.01], [-0.13, 2.47, 0.02], [-0.01, 0.01, 2.41]]}, {"site": "Nd", "mean": 4.24, "tensor": [[4.23, -0.24, 0.37], [0.11, 4.26, 0.1], [-0.21, 0.17, 4.22]]}, {"site": "Sb", "mean": 4.95, "tensor": [[4.91, -0.22, -0.34], [0.12, 4.99, -0.05], [0.24, -0.14, 4.94]]}, {"site": "O1", "mean": -2.35, "tensor": [[-1.97, -0.06, -0.09], [-0.13, -1.79, 0.03], [-0.06, 0.01, -3.29]]}, {"site": "O2", "mean": -2.36, "tensor": [[-2.6, 0.73, 0.02], [0.72, -2.62, 0.08], [0.01, 0.01, -1.85]]}, {"site": "O3", "mean": -2.34, "tensor": [[-2.5, -0.69, 0.06], [-0.73, -2.69, 0.09], [0.04, 0.13, -1.85]]}]}, "structure": {"cell": {"a": 5.883, "b": 6, "c": 10.21, "beta": 124.8}, "sites": [["Sr", "4e", 0.2612, 0.0418, 0.75], ["Nd", "2a", 0, 0, 0], ["Sb", "2d", 0.5, 0, 0.5], ["O", "4e", 0.1817, 0.0314, 0.2716], ["O", "4e", 0.2735, 0.6894, 0.045], ["O", "4e", 0.3669, 0.2281, 0.0513]], "relaxed_in": "r²SCAN", "starting_structure": "a calculated one from the Open Quantum Materials Database"}, "ground_state": {"method": "r²SCAN", "program": "our DFT code", "energy_above_hull_meV_per_atom": 0, "magnetic_order_without_4f_moments": "none"}, "notes_on_the_results": {"notes": ["The field's k-mesh was a little too coarse. So HSE06's response is corrected by two thirds of the change that r²SCAN shows from that mesh to a converged one, since HSE06's electronic permittivity changed by about that share in our tests. Uncorrected, the mean electronic permittivity is 3.58.", "The remaining notes are on the crystal's structure and ground state.", "Learned potentials relaxed some other structures of this formula and put them higher, and DFT didn't calculate them, so one may still be lower."]}, "run_times": {"this_property": ["Our DFT code, HSE06 single point (20 atoms, 8 k-points): 43 s on 16 vCPUs (AMD EPYC).", "Our DFT code, HSE06 DFPT permittivity and Born charges with their ground state (20 atoms, 8 k-points): 9.7 min on 16 vCPUs (AMD EPYC).", "Our DFT code, r²SCAN DFPT permittivity and Born charges with their ground state, 2 runs (20 atoms): 39 s (8 k-points) and 2.6 min (36 k-points, 144-point k-mesh for the field's response in a reduced basis) on 16 vCPUs (AMD EPYC).", "Together these used 3.6 vCPU-hours."]}}